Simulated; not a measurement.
{"formula": "MgHg2Te3", "space_group": "Cmc2_1", "property": "lattice thermal conductivity", "of": {"temperature_K": 600}, "method": {"name": "the phonons' Boltzmann equation with three-phonon, four-phonon and isotope scattering, and wave-like tunnelling between branches, on forces from r²SCAN+rVV10", "program": "The DFT code, phono3py 4.13 and FourPhonon 1.3, with our own scripts for the force constants", "known_error": "In our tests near 300 K, some in PBEsol, crystals that were too anharmonic for this method or had imaginary modes came out at 0.3 to 4 times the measured value."}, "notes": ["Mg and Hg are ordered here on sites with like surroundings, over which a real sample may mix them at random. The conductivity is the ordered model's. Scattering by disorder is left out, so the disordered alloy's may be several times lower, above all where it mixes unlike masses.", "An element's sites are numbered in the order in which the structure lists them.", "Wavevectors q are in the reciprocal axes of the conventional cell.", "The values leave out spin–orbit coupling.", "The remaining notes are on the crystal's structure and ground state.", "Without spin–orbit coupling, a narrow gap in r²SCAN+rVV10 of a compound of Sb, Te, Hg or Tl can be too wide as well as too narrow.", "With spin–orbit coupling a gap in r²SCAN+rVV10 is usually too narrow, so it needn't be nearer the real one than the gap without."], "caution": "Some of these results are doubtful; see the notes after them.", "values": {"conductivity_W_per_m_K": null}, "structure": {"cell": {"a": 13.738, "b": 7.936, "c": 7.547}, "sites": [["Mg", "4a", 0, 0.1654, 0], ["Hg", "8b", 0.167, 0.3314, 0.4991], ["Te", "4a", 0, 0.1616, 0.3684], ["Te", "8b", 0.1642, 0.3326, 0.8743]], "relaxed_in": "r²SCAN+rVV10", "starting_structure": "a calculated one from the Open Quantum Materials Database"}, "ground_state": {"method": "r²SCAN+rVV10", "program": "dft", "energy_above_hull_meV_per_atom": 18, "magnetic_order": "none"}, "notes_on_the_results": {"notes": ["The conductivity isn't settled, since in displacements as large as thermal motion's at 600 K the cubic forces are 39.0% of the harmonic ones, and we trust force constants of the lattice at rest only up to 30%. The fitted force constants give no imaginary phonon.", "Its phonons' widths are on average 20.8% of their frequencies, counting none as over 100%, where we trust this perturbation theory only up to 8%. Without four-phonon scattering, whose calculated rates are unsure once they are so high, the mean width would be 9.7%. The solution itself came to 0.25 W/(m K), as a mean over directions. That and the figures below may be far off, and count as no values. In our tests, crystals that were too anharmonic mostly came out at 0.4 to 0.9 times their measured conductivities, but CuI at 4 times. The force constants were fitted to the forces in 118 randomly displaced supercells, with Born charges found by perturbation theory with r²SCAN.", "By direction, the solution came to 0.23 W/(m K) along a, 0.23 along b and 0.28 along c.", "The heat capacity is 1.20 MJ/(m³ K). In displacements as large as classical thermal motion's, the cubic forces are 39% of the harmonic ones. The strongest bonds set that figure, which says little of a loosely held atom. Over all the modes, most of which carry little heat, the phonons' widths are on average 20.8% of their frequencies, and would be 9.7% without four-phonon scattering. Four-phonon collisions make 52% of the scattering of those that carry the heat.", "Half of the heat is carried by phonons below 16 cm⁻¹, and nine tenths below 70, in a spectrum that reaches 261 and whose widest gap runs from 140 to 243. Half is carried by free paths of over 2.9 nm, in modes that hold 0.58% of the heat capacity. Half is carried by phonons that are faster than 1.2 km/s, and half by those that live longer than 2.2 ps. These medians follow whichever modes still carry the heat, so more scattering can raise them.", "By frequency, in steps of 10 cm⁻¹ from zero, the shares of the heat are 30, 25, 7, 7, 3, 7, 10, 5 and 2%, with 3% above 90. By branch, counted from the lowest at each wavevector, the first 6 carry 25, 26, 3, 2, 2 and 1%, and the other 30 together 41%.", "These are the 8 modes with the largest shares of the heat on this mesh of 810 wavevectors, each with its number of equivalent wavevectors, its frequency, speed and lifetime, and their joint share: branch 1 at q = (0, 0, 1/9), ×2, 6 cm⁻¹, 1.2 km/s, 75 ps, 4.3%; branch 2 at q = (0, 0, 1/9), ×2, 6 cm⁻¹, 1.2 km/s, 70 ps, 4.2%; branch 1 at q = (1/5, 0, 1/9), ×4, 9 cm⁻¹, 1.2 km/s, 37 ps, 3.9%; branch 2 at q = (0, 1/9, 0), ×2, 6 cm⁻¹, 1.4 km/s, 53 ps, 3.8%; branch 2 at q = (1/5, 0, 0), ×2, 7 cm⁻¹, 1.3 km/s, 49 ps, 3.5%; branch 2 at q = (1/5, 0, 1/9), ×4, 11 cm⁻¹, 1.5 km/s, 16 ps, 2.5%; branch 1 at q = (1/5, 0, 0), ×2, 6 cm⁻¹, 1.3 km/s, 36 ps, 2.4%; branch 2 at q = (1/5, 1/9, 1/9), ×8, 12 cm⁻¹, 1.4 km/s, 10 ps, 2.4%. The modes nearest Γ also stand for the longer waves that the mesh misses, so their shares, and those of the lowest frequencies, depend on the mesh. The four-phonon rates are sampled at random, so the lifetime and share of a mode that is scattered mostly that way can be far off.", "It would be 78% higher without four-phonon scattering, the same with one isotope of each element, and the same by relaxation times, which treat every collision as resisting the flow. Tunnelling between modes gives 55% of it, or 0.14 W/(m K), which is left out of the shares of the heat above. Our own correction for the longest sound waves, which phono3py's mesh samples poorly, gives 7% of the conductivity. In grains of 100 nm, whose walls scatter every phonon, it is 0.23 W/(m K), or 92% as much. That includes 0.14 W/(m K) of tunnelling, which was calculated again with the walls' scattering added to the modes' widths. Of the heat in those grains, tunnelling aside, half is carried below 23 cm⁻¹ and nine tenths below 74, and the lowest three branches carry 46%. With tunnelling, the conductivity within such a grain is 0.21 W/(m K) along a, 0.22 along b and 0.26 along c. Tunnelling isn't calculated again for the mean values without four-phonon scattering and with one isotope of each element, but is held at 0.14 W/(m K).", "By the fitted force constants, the lowest optical mode at Γ is 17 cm⁻¹, moving the atoms mostly along b, with 72% of its kinetic energy on Hg and 28% on Te (24% on Te2); and the lowest mode of the waves that double the cell, at q = (0, 0, 1/2), is 15 cm⁻¹, with 74% of its kinetic energy on Hg and 26% on Te (23% on Te2). Under 40 cm⁻¹ the fit can be off by tens of cm⁻¹, and can hide a weak instability. A mode can be low because its atoms are heavy, so these shares needn't show which atom is held most loosely.", "At 600 K its phonons are strongly damped. Heat then also shifts their frequencies, which is left out, and can change the value by a third or more.", "A separate calculation of its harmonic spectrum, by frozen waves, found no imaginary mode at its own wavevectors."]}, "run_times": {"this_property": ["Drawing of randomly displaced supercells: 1 s on 4 vCPUs (AMD EPYC).", "r²SCAN+rVV10 single point, 122 runs: from 6 s (36 atoms, 4 k-points) to 43 s (36 atoms, 3×3×3 k-mesh) on 16 vCPUs (AMD EPYC), summing to 32 min.", "r²SCAN DFPT permittivity and Born charges with their ground state (12 atoms, 90 k-points, further k-points of its own for the field's response): 1.9 min on 16 vCPUs (AMD EPYC).", "phono3py and FourPhonon, phonon Boltzmann transport with three-phonon scattering and randomly sampled four-phonon processes, after a fit of force constants to given forces (12 atoms, 810 three-phonon q-points): 3.8 min on 16 vCPUs (Intel Xeon).", "Together these used 10 vCPU-hours."]}}